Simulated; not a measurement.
{"formula": "Cs2CuBr4", "space_group": "Pnma", "property": "electronic permittivity and Born charges", "method": {"name": "HSE06 perturbation theory, with the ions held, on the structure from r²SCAN+rVV10, in its magnetic order and averaged over that order's domains", "program": "dft", "known_error": "In our tests of HSE06 on 15 magnetic insulators, beside four in which it gave no value or didn't finish, the electronic permittivity was typically 6% from the measured one, and no crystal's mean error was much over 10%, except in two compounds of Eu, whose values were 20 and 51% too high."}, "notes": ["The indices and the reflectance, at normal incidence, hold well below the gap and above the vibrations, and the polarisability is by Clausius and Mossotti's relation. A single permittivity is a mean over directions, and the single index and the reflectance follow from the mean electronic permittivity. The principal indices are listed lowest first, and the birefringence is their spread.", "Tensors have x along a and y in the plane of a and b, and a Born tensor is that of the atom at its site's listed position, with a row for each direction of the field. An element's sites are numbered in the structure's order.", "The structure's stability wasn't tested in HSE06.", "The remaining notes are on the crystal's structure and ground state.", "Without a U, the gap in r²SCAN+rVV10 of a compound with moments on an open d shell can be several times too narrow.", "r²SCAN+rVV10 can choose the wrong magnetic order, or give one to a crystal that really has none."], "caution": "Some of these results are doubtful; see the notes after them.", "values": {"electronic_permittivity": 3.21, "refractive_index": 1.79, "principal_refractive_indices": [1.752, 1.771, 1.853], "birefringence": 0.102, "reflectance_below_the_gap": 0.081, "electronic_polarisability_Å3_per_formula_unit": 25.6, "electronic_permittivity_tensor": [[3.14, 0, 0], [0, 3.43, 0], [0, 0, 3.07]], "born_charges_e": [{"site": "Cs1", "mean": 1.38, "tensor": [[1.36, 0, -0.08], [0, 1.38, 0], [-0.04, 0, 1.39]]}, {"site": "Cs2", "mean": 1.33, "tensor": [[1.41, 0, 0.11], [0, 1.22, 0], [-0.02, 0, 1.35]]}, {"site": "Cu", "mean": 1.65, "tensor": [[1.65, 0, 0.25], [0, 1.96, 0], [0.34, 0, 1.34]]}, {"site": "Br1", "mean": -1.06, "tensor": [[-1.73, 0, -0.01], [0, -0.55, 0], [-0.28, 0, -0.91]]}, {"site": "Br2", "mean": -1.04, "tensor": [[-1.08, 0, -0.42], [0, -0.54, 0], [-0.31, 0, -1.51]]}, {"site": "Br3", "mean": -1.13, "tensor": [[-0.81, 0.13, -0.22], [0.36, -1.74, 0.53], [-0.13, 0.21, -0.83]]}]}, "structure": {"cell": {"a": 10.092, "b": 7.846, "c": 12.761}, "sites": [["Cs", "4c", 0.0069, 0.25, 0.1658], ["Cs", "4c", 0.1267, 0.25, 0.6077], ["Cu", "4c", 0.2299, 0.25, 0.9197], ["Br", "4c", -0.0023, 0.25, 0.8799], ["Br", "4c", 0.3474, 0.25, 0.0816], ["Br", "8d", 0.203, 0.0183, 0.3554]], "relaxed_in": "r²SCAN+rVV10", "starting_structure": "a measured one from the Crystallography Open Database"}, "ground_state": {"method": "r²SCAN+rVV10", "program": "dft", "energy_above_hull_meV_per_atom": 11, "magnetic_order": "antiferromagnetic"}, "notes_on_the_results": {"notes": ["Where the gap without exact exchange is narrow or closed, as it is here, HSE06's electronic permittivity can be far off."]}, "run_times": {"this_property": ["HSE06 single point (56 atoms, 8 k-points, spin-polarised): 12 min on 16 vCPUs (Intel Xeon).", "HSE06 DFPT permittivity and Born charges with their ground state (56 atoms, 8 k-points, further k-points of its own for the field's response, spin-polarised): 48 min on 32 vCPUs (AMD EPYC).", "Together these used 29 vCPU-hours."]}}